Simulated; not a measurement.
{"property": "hyperfine couplings of a paramagnetic defect, as ESR and ENDOR would see them", "host": "α-quartz SiO₂", "formula": "SiO2", "defect": "Ag on a site of Si", "symbol": "Ag_Si", "charge": -2, "spin_S": "1/2", "method": "Every coupling is calculated by DFT, and not measured, in the plane-wave PAW program VASP 6.6.1 (a patched build), with the tensors as in Szász, Hornos, Marsman and Gali (Phys. Rev. B 88, 075202). Each is under its method's name: the screened hybrid HSE06; DD-PBE0, an unscreened hybrid with a share of 1/ε∞ = 0.417 of exact exchange (with ε∞ from r²SCAN in our DFT code); the meta-GGA r²SCAN; or the GGA PBEsol. With less exact exchange a trapped carrier tends to spread further. The cell has 144 sites, on r²SCAN's lattice from our DFT code, with the Γ point alone, a cutoff of 400 eV and the PAW files Ag_sv_GW, O and Si_GW. The starting structure and the spin came from an earlier search over sites, shapes and spins, in r²SCAN and HSE06 in our DFT code. HSE06 relaxed it at that spin, aiming at forces under 0.05 eV/Å. Each method was then made self-consistent at that one structure and spin, from HSE06's orbitals. The contact term includes VASP's perturbative term for the core's polarisation at Ag and O, which VASP finds with a GGA's potential in every method. It leaves out the frozen core's polarisation at Si. The calculation is scalar-relativistic, with no spin–orbit coupling, and so has no g shift and no orbital term. It has no vibrations either. Nuclear spins, moments and abundances are from EasySpin's table, after Stone (IAEA INDC(NDS)-0658 and 0650).", "lab_check": "For transition-metal guests' own nuclei, the method missed its check against 28 measured couplings: HSE06's median error in a coupling's size was 39%, with 8 within 30%. DD-PBE0's was 39%, r²SCAN's 51% and PBEsol's 48%. Even the 16 d³ and d⁵ ions of V to Fe, which have little orbital moment, were all too small in size in HSE06, by 30 to 57%. The 5 d⁷ and d⁸ ions of Co, Ni and Cu, whose orbital term is left out, were all too large, by 15 to 216%. For nuclei other than transition-metal guests' own, the method passed its check against 73 measured couplings of 45 centres: HSE06's median error in a coupling's size was 7%, with 65 within 30%. DD-PBE0's was 7%, r²SCAN's 10% and PBEsol's 19%. HSE06's median error in 16 measured quadrupole couplings' sizes was 8%, and 58 of 71 centres had the point group of their source's model. Signs weren't checked, and many of the measured values were read from abstracts or from others' tables. Another 8 measured centres have no finished calculation.", "known_error": "In tests in HSE06 on a few centres, the largest coupling of the atom with the most spin changed by up to 7% in a cell twice as large (5 centres, in SiC, AlN, Si₃N₄ and HfO₂), by up to 3% with a higher cutoff and finer grids (9 centres), and by under 1% when relaxed further (10). In the first two of those tests, weaker couplings changed by up to 11% and 6%. All of those were at the Γ point. For five more centres in smaller cells of InGaZnO₄, In₂O₃ and ZnO, three of them at a mean-value point, the higher cutoff and finer grids changed none by over 4%. In narrower gaps the spin reaches further, and the errors are larger: for Se⁺ in Si, in PBEsol, 512 sites on a mesh changed the nearest Si's coupling by about 20%, and a weaker one by over a factor of two. Each PAW file was tested on a few small radicals or free ions, against all-electron X2C in PySCF in the same functional, with the coupling's operator by our own code. Each isotope below has VASP's error in a for the worst test with s-like spin, and for the worst with pure p or d spin, whose a comes from polarisation alone, where there was such a test. Those errors are percentages of the all-electron HSE06 value, and a positive one lies on the side away from zero. With p or d spin, much of r²SCAN's and PBEsol's difference from HSE06 in a is this error in the core's treatment, so b and the atoms' spins compare the functionals more fairly. The field gradients weren't tested in that way. Quadrupole couplings of B, Zn, Ga, Ge and In may be somewhat off. Searching 47 defects again, with three times the random moves, found a state that was over 0.1 eV lower at 5 of their 154 stable charges (3%), all in oxides.", "definitions": "Couplings are for H = S·A·I, with the state's whole spin S, and include the sign of the isotope's magnetic moment. The isotropic part a is the contact term. The axial part b is half of the dipolar principal value of largest size, so an axial tensor has a + 2b along its axis and a − b across it. At g = 2, 28.0 MHz splits a line by 1 mT. Vzz is the electric field gradient's principal value of largest size, and η is |Vxx − Vyy|/|Vzz|. In the methods other than HSE06, b and Vzz are from the principal values whose axes lie nearest to HSE06's. An atom's spin is the net spin, in electrons, of all the space that is nearer to it than to any other atom, so a vacancy's is shared among its neighbours. The parts by angular momentum are those within its PAW sphere, which misses much of a diffuse orbital and can take in some of a neighbour's. Places are in Å from the defect's middle. They and the axes are in the Cartesian frame of the primitive cell below. A small v is a vacancy.", "notes": ["Spin lies in the d shell of Ag. Except in high-spin d⁵ and octahedral d³, the missing orbital term can change its couplings by up to a factor of three, or even their sign."], "structure_in_HSE06": {"in_words": "One Ag lies 0.59 Å from a 4-fold site of Si, with 4 O at 1.98 to 2.19 Å.", "atoms_as_element_x_y_z_spin": ["Ag 0.00 0.00 0.00 0.59", "O 1.84 0.63 -0.38 0.11", "O -1.47 -1.28 0.38 0.11", "O -0.31 1.48 1.58 0.08", "O -1.13 1.01 -1.58 0.08"]}, "spin_on_all_atoms_by_element": {"HSE06": {"Ag": 0.59, "O": 0.4, "Si": 0.01}, "DD-PBE0": {"Ag": 0.65, "O": 0.34, "Si": 0.01}, "r²SCAN": {"Ag": 0.54, "O": 0.45, "Si": 0.01}, "PBEsol": {"Ag": 0.5, "O": 0.48, "Si": 0.02}}, "isotopes": {"¹⁰⁷Ag": {"I": "1/2", "γ/2π_MHz/T": -1.731, "natural_abundance_percent": 51.839, "tests_on_radicals": {"with pure d spin": {"all_electron_a_in_HSE06_MHz": 108, "VASP's_error_percent": {"HSE06": 2}}, "with s-like spin": {"all_electron_a_in_HSE06_MHz": -1759, "VASP's_error_percent": {"HSE06": 1, "r²SCAN": 1, "PBEsol": 0}}, "VASP's_error_in_b_in_HSE06_percent": 1}}, "¹⁷O": {"I": "5/2", "γ/2π_MHz/T": -5.774, "Q_barn": -0.0256, "natural_abundance_percent": 0.038, "tests_on_radicals": {"with s-like spin": {"all_electron_a_in_HSE06_MHz": -275, "VASP's_error_percent": {"HSE06": 3, "r²SCAN": 15, "PBEsol": 6}}, "with pure p spin": {"all_electron_a_in_HSE06_MHz": -58.8, "VASP's_error_percent": {"HSE06": 5, "r²SCAN": 69, "PBEsol": 19}}, "VASP's_error_in_b_in_HSE06_percent": 2}}, "²⁹Si": {"I": "1/2", "γ/2π_MHz/T": -8.465, "natural_abundance_percent": 4.6832, "tests_on_radicals": {"with s-like spin": {"all_electron_a_in_HSE06_MHz": -416, "VASP's_error_percent": {"HSE06": 1, "r²SCAN": -5, "PBEsol": 2}}, "with pure p spin": {"all_electron_a_in_HSE06_MHz": -145, "VASP's_error_percent": {"HSE06": 3, "r²SCAN": -15, "PBEsol": 8}}, "VASP's_error_in_b_in_HSE06_percent": -1}}}, "about_the_shells": "No symmetry was imposed on the runs. The approximate point group has those of the crystal's operations that keep the nearby atoms within 0.07 Å (0.2 Å in a flexible network, if its bonds match), and the main spins and their couplings within 15%, in HSE06 or on a mesh if one was run. Spins and tensors are averaged over it, since the supercell and its k-point often have less symmetry than the defect. Where they split like nuclei by more than that, the group found is too low. A shell is the nuclei of one element that lie about as far from the defect's middle and whose principal values match within about 5% of the largest, by symmetry or by chance. Its values are their mean, and its place, neighbours and axis are those of one of them. Only the defect's own atoms, those with the most spin and the most strongly coupled are given, and none that lies nearly as close to the defect's image in the next cell. The values are for one frozen structure, whose spin can be gathered on fewer atoms than ESR finds. A real centre that hops or tunnels between like distortions shows their average, and one on another of the host's sites may differ.", "approximate_point_group": "C2", "shells": [{"nucleus": "¹⁰⁷Ag", "count": 1, "role": "the defect's own and the one with the most spin in HSE06", "place_Å": "0.00 0.00 0.00", "neighbours": "4 O at 1.98 to 2.19 Å", "spin_on_each_atom": {"HSE06": 0.588, "DD-PBE0": 0.653, "r²SCAN": 0.535, "PBEsol": 0.497}, "spin_in_its_sphere_in_HSE06": {"s": 0.01, "p": 0.003, "d": 0.532}, "isotropic_a_MHz": {"HSE06": -33.9, "DD-PBE0": -9.82, "r²SCAN": -42.9, "PBEsol": -75.1}, "core's_part_of_a_in_HSE06_MHz": 19.8, "axial_b_MHz": {"HSE06": -38.3, "DD-PBE0": -43.9, "r²SCAN": -34.1, "PBEsol": -29.8}, "principal_values_in_HSE06_MHz": [-111, 9.65, -0.84], "axis_of_b_in_HSE06": "0.83 0.48 -0.28"}, {"nucleus": "¹⁷O", "count": 2, "place_Å": "-1.47 -1.28 0.38", "from_the_nearest_atom_with_the_most_spin_Å": 1.99, "neighbours": "1 Si at 1.56 Å and 1 Ag at 1.99 Å", "spin_on_each_atom": {"HSE06": 0.107, "DD-PBE0": 0.096, "r²SCAN": 0.115, "PBEsol": 0.117}, "spin_in_its_sphere_in_HSE06": {"s": 0.005, "p": 0.087}, "isotropic_a_MHz": {"HSE06": -38.5, "DD-PBE0": -45.7, "r²SCAN": -38.9, "PBEsol": -26.2}, "core's_part_of_a_in_HSE06_MHz": 14.2, "axial_b_MHz": {"HSE06": -18.0, "DD-PBE0": -16.6, "r²SCAN": -19.1, "PBEsol": -18.4}, "principal_values_in_HSE06_MHz": [-74.6, -20.7, -20.3], "axis_of_b_in_HSE06": "0.42 0.91 -0.05", "quadrupole_coupling_eQVzz/h_MHz": {"HSE06": -3.52, "DD-PBE0": -3.43, "r²SCAN": -3.36, "PBEsol": -3.55}, "η_in_HSE06": 0.9}, {"nucleus": "¹⁷O", "count": 2, "place_Å": "-1.13 1.01 -1.58", "from_the_nearest_atom_with_the_most_spin_Å": 2.19, "neighbours": "1 Si at 1.55 Å and 1 Ag at 2.19 Å", "spin_on_each_atom": {"HSE06": 0.075, "DD-PBE0": 0.061, "r²SCAN": 0.089, "PBEsol": 0.098}, "spin_in_its_sphere_in_HSE06": {"s": 0.005, "p": 0.067}, "isotropic_a_MHz": {"HSE06": -40.0, "DD-PBE0": -41.9, "r²SCAN": -42.4, "PBEsol": -35.8}, "core's_part_of_a_in_HSE06_MHz": 10.3, "axial_b_MHz": {"HSE06": -13.0, "DD-PBE0": -11.0, "r²SCAN": -14.8, "PBEsol": -15.4}, "principal_values_in_HSE06_MHz": [-66.1, -27.0, -26.9], "axis_of_b_in_HSE06": "-0.42 0.66 -0.62", "quadrupole_coupling_eQVzz/h_MHz": {"HSE06": -3.11, "DD-PBE0": -3.14, "r²SCAN": -2.88, "PBEsol": -2.99}, "η_in_HSE06": 0.81}, {"nucleus": "²⁹Si", "count": 2, "place_Å": "-2.64 0.80 -1.88", "from_the_nearest_atom_with_the_most_spin_Å": 3.34, "neighbours": "4 O at 1.55 to 1.66 Å", "spin_on_each_atom": {"HSE06": 0.003, "DD-PBE0": 0.002, "r²SCAN": 0.004, "PBEsol": 0.005}, "spin_in_its_sphere_in_HSE06": {"p": 0.001, "d": 0.002}, "isotropic_a_MHz": {"HSE06": -3.27, "DD-PBE0": -2.3, "r²SCAN": -3.23, "PBEsol": -4.8}, "axial_b_MHz": {"HSE06": -1.03, "DD-PBE0": -0.88, "r²SCAN": -1.16, "PBEsol": -1.27}, "principal_values_in_HSE06_MHz": [-5.34, -2.54, -1.92], "axis_of_b_in_HSE06": "0.85 0.51 -0.12"}, {"nucleus": "¹⁷O", "count": 2, "place_Å": "-2.95 -2.96 1.47", "from_the_nearest_atom_with_the_most_spin_Å": 4.43, "neighbours": "2 Si at 1.62 to 1.65 Å", "spin_on_each_atom": {"HSE06": 0.009, "DD-PBE0": 0.007, "r²SCAN": 0.011, "PBEsol": 0.012}, "spin_in_its_sphere_in_HSE06": {"p": 0.007}, "isotropic_a_MHz": {"HSE06": -1.78, "DD-PBE0": -1.92, "r²SCAN": -2.44, "PBEsol": -1.57}, "core's_part_of_a_in_HSE06_MHz": 1.32, "axial_b_MHz": {"HSE06": -1.73, "DD-PBE0": -1.42, "r²SCAN": -2.07, "PBEsol": -2.17}, "principal_values_in_HSE06_MHz": [-5.24, -0.09, -0.02], "axis_of_b_in_HSE06": "0.59 0.58 -0.56", "quadrupole_coupling_eQVzz/h_MHz": {"HSE06": -4.78, "DD-PBE0": -4.89, "r²SCAN": -4.56, "PBEsol": -4.49}, "η_in_HSE06": 0.39}, {"nucleus": "²⁹Si", "count": 2, "place_Å": "-2.01 -1.65 1.80", "from_the_nearest_atom_with_the_most_spin_Å": 3.16, "neighbours": "4 O at 1.56 to 1.65 Å", "spin_on_each_atom": {"HSE06": 0.004, "DD-PBE0": 0.003, "r²SCAN": 0.004, "PBEsol": 0.005}, "spin_in_its_sphere_in_HSE06": {"p": 0.001, "d": 0.003}, "isotropic_a_MHz": {"HSE06": 3.06, "DD-PBE0": 3.23, "r²SCAN": 4.06, "PBEsol": 2.91}, "axial_b_MHz": {"HSE06": -1.04, "DD-PBE0": -0.96, "r²SCAN": -1.06, "PBEsol": -1.09}, "principal_values_in_HSE06_MHz": [4.52, 3.68, 0.98], "axis_of_b_in_HSE06": "-0.20 0.22 0.95"}, {"nucleus": "¹⁷O", "count": 2, "place_Å": "-0.24 3.93 2.52", "from_the_nearest_atom_with_the_most_spin_Å": 4.67, "neighbours": "2 Si at 1.59 to 1.64 Å", "spin_on_each_atom": {"HSE06": 0.003, "DD-PBE0": 0.002, "r²SCAN": 0.004, "PBEsol": 0.005}, "spin_in_its_sphere_in_HSE06": {"p": 0.002}, "isotropic_a_MHz": {"HSE06": -3.3, "DD-PBE0": -2.52, "r²SCAN": -4.48, "PBEsol": -5.05}, "core's_part_of_a_in_HSE06_MHz": 0.32, "axial_b_MHz": {"HSE06": -0.54, "DD-PBE0": -0.42, "r²SCAN": -0.7, "PBEsol": -0.78}, "principal_values_in_HSE06_MHz": [-4.39, -2.8, -2.72], "axis_of_b_in_HSE06": "0.24 0.95 0.18", "quadrupole_coupling_eQVzz/h_MHz": {"HSE06": -5.27, "DD-PBE0": -5.35, "r²SCAN": -5.02, "PBEsol": -5.01}, "η_in_HSE06": 0.24}, {"nucleus": "²⁹Si", "count": 2, "place_Å": "-4.20 2.81 -3.65", "from_the_nearest_atom_with_the_most_spin_Å": 6.23, "neighbours": "4 O at 1.59 to 1.62 Å", "spin_on_each_atom": {"HSE06": 0.0, "DD-PBE0": 0.0, "r²SCAN": 0.0, "PBEsol": 0.001}, "isotropic_a_MHz": {"HSE06": -0.83, "DD-PBE0": -0.55, "r²SCAN": -1.16, "PBEsol": -1.59}, "axial_b_MHz": {"HSE06": -0.13, "DD-PBE0": -0.11, "r²SCAN": -0.15, "PBEsol": -0.17}, "principal_values_in_HSE06_MHz": [-1.08, -0.73, -0.67], "axis_of_b_in_HSE06": "0.45 -0.50 0.74"}], "agreement_between_methods": {"about": "Each is against HSE06. The overlap is 1 − Σ|s − s′|/Σ(|s| + |s′|) over all atoms, and is 1 where their spins are the same. The counts and the mean are over the shells above that have a principal value of 5 MHz or more in HSE06, and the mean is of the changes' sizes, in the principal value whose axis lies nearest to that of HSE06's largest.", "DD-PBE0": {"overlap_of_the_atoms'_spins": 0.94, "shells_with_the_same_sign_of_a": "5 of 5", "same_strongest_shell": true, "mean_change_in_the_largest_principal_value_percent": 11}, "r²SCAN": {"overlap_of_the_atoms'_spins": 0.95, "shells_with_the_same_sign_of_a": "5 of 5", "same_strongest_shell": true, "mean_change_in_the_largest_principal_value_percent": 9}, "PBEsol": {"overlap_of_the_atoms'_spins": 0.91, "shells_with_the_same_sign_of_a": "5 of 5", "same_strongest_shell": true, "mean_change_in_the_largest_principal_value_percent": 18}}, "host_crystal": {"space_group": "P3_221", "primitive_cell_Å": ["4.9192 0.0000 0.0000", "-2.4596 4.2602 0.0000", "0.0000 0.0000 5.4160"], "supercell_matrix": [[-2, 1, 0], [-2, -3, 0], [2, 1, 2]], "nearest_image_Å": 13}, "run_times": ["a rough start in PBEsol or PBEsol+U, an HSE06 relaxation, and the couplings in HSE06 and then in the three other methods, in VASP (144 atoms): 7,567 s on 16 vCPUs (AMD EPYC)."]}